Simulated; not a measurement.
{"formula": "Mg2BN2Br", "space_group": "C2/c", "property": "electric field gradients and quadrupole couplings", "method": {"name": "r²SCAN", "program": "dft", "known_error": "In our tests on 74 crystals, 83 quadrupole couplings of various elements lay typically 10% from the measured ones, and within 25% four times in five, though small ones can be far off."}, "notes": ["The gradients are for atoms at rest. Vzz is the tensor's principal value of largest size. A coupling is the size of eQVzz/h, for the isotope's tabulated quadrupole moment Q (Stone, IAEA, INDC(NDS)-0833, 2021).", "The remaining notes are on the crystal's structure and ground state.", "The gap in r²SCAN is typically 20 to 30% too narrow, by our tests."], "caution": "Some of these results are doubtful; see the notes after them.", "values": {"sites": {"Mg": {"Vzz_1e21_V_per_m2": -3.65, "asymmetry": 0.95, "isotope": "25Mg", "quadrupole_coupling_size_MHz": 17.6, "highest_NQR_line_MHz": 4.68}, "B": {"Vzz_1e21_V_per_m2": -4.01, "asymmetry": 0.03, "isotope": "11B", "quadrupole_coupling_size_MHz": 3.93, "highest_NQR_line_MHz": 1.97}, "N": {"Vzz_1e21_V_per_m2": -0.5, "asymmetry": 0.4, "isotope": "14N", "quadrupole_coupling_size_MHz": 0.249, "highest_NQR_line_MHz": 0.211}, "Br": {"Vzz_1e21_V_per_m2": 9.95, "asymmetry": 0.94, "Vzz_axis": "at 35° to its shortest bond (to Mg)", "isotope": "79Br", "quadrupole_coupling_size_MHz": 74.3, "highest_NQR_line_MHz": 42.2}}}, "structure": {"cell": {"a": 9.143, "b": 6.618, "c": 6.49, "beta": 109.36}, "sites": [["Mg", "8f", 0.2421, 0.1029, 0.1637], ["B", "4e", 0, 0.8869, 0.25], ["N", "8f", 0.1549, 0.1126, 0.822], ["Br", "4e", 0, 0.3693, 0.25]], "relaxed_in": "r²SCAN", "starting_structure": "a calculated one from the Materials Project"}, "ground_state": {"method": "r²SCAN", "program": "dft", "energy_above_hull_meV_per_atom": 6, "magnetic_order": "none"}, "notes_on_the_results": {"notes": ["By Löwdin's projections, Br's p orbital along the axis of Vzz holds 1.88 electrons, and the two across it 1.92 each on average. These counts move charge from anions to cations, so they compare only between sites with like neighbours, and to about 0.03 electron. In our tests an imbalance of under 0.2 electron followed the gradient poorly.", "Where the asymmetry is near 1, Vzz's sign and axis say little."]}, "run_times": {"this_property": ["r²SCAN single point with electric field gradients (12 atoms, 192 k-points): 10 s on 4 vCPUs (AMD EPYC).", "r²SCAN single point (12 atoms, 192 k-points): 19 s on 4 vCPUs (AMD EPYC).", "Together these used 1.9 vCPU-minutes."]}}